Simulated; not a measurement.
{"formula": "AuSn4As2", "space_group": "P-1", "property": "plasma frequency and Fermi velocity", "method": {"name": "r²SCAN+rVV10", "program": "The DFT code and BoltzTraP2 26.3.1", "known_error": "In our tests on 28 metals, its plasma frequencies missed the measured ones by 13% in the median and were mostly too high, most of all in the magnets Fe and FeSn, at 1.7 and 2.6 times the measured."}, "notes": ["BoltzTraP2 interpolated the bands from 4962 irreducible k-points. The sums over the Fermi surface are at 300 K, without spin–orbit coupling. The plasma frequency is Drude's, unscreened. All electrons are taken to have one mean free path λ, which isn't calculated. Correlations that make electrons heavier are left out."], "structure": {"cell": {"a": 4.255, "b": 6.599, "c": 6.951, "alpha": 102.98, "beta": 99.07, "gamma": 106.59}, "sites": [["Au", "1a", 0, 0, 0], ["Sn", "2i", 0.1568, 0.2034, 0.4165], ["Sn", "2i", 0.3805, 0.7058, 0.9971], ["As", "2i", 0.1916, 0.6072, 0.3331]], "relaxed_in": "r²SCAN+rVV10", "starting_structure": "a calculated one from the Alexandria database"}, "values": {"plasma_frequency_eV": 5.17, "rms_fermi_velocity_1e5_m_per_s": 8.11, "resistivity_times_mean_free_path_1e-16_ohm_m2": 16.0, "lowest_plasma_frequency_eV": 4.54, "highest_plasma_frequency_eV": 5.8, "resistivity_times_mean_free_path_along_best_axis_1e-16_ohm_m2": 13.0, "resistivity_times_mean_free_path_along_worst_axis_1e-16_ohm_m2": 20.3}, "ground_state": {"method": "r²SCAN+rVV10", "program": "dft", "energy_above_hull_meV_per_atom": 102, "magnetic_order": "none"}, "notes_on_the_results": {"notes": ["The plasma frequency is 5.80 eV at 24° from [111], 5.07 at 3° from [1−10] and 4.54 at 15° from [10−1], with a root mean square of 5.17. On their own k-mesh, these sums have 0.39 states per eV and atom at the Fermi level.", "The resistivity times λ is 13.0 × 10⁻¹⁶ Ω m² at 17° from [111], 16.3 at 9° from [1−10] and 20.3 at 12° from [10−1], with a harmonic mean of 16.0."]}, "run_times": {"this_property": ["r²SCAN+rVV10 single point with band energies, 9 runs (7 atoms, 270 k-points): from 10 s (bands at 232 k-points) to 30 s (bands at 1,654 k-points) on 16 vCPUs (AMD EPYC), summing to 2.9 min.", "BoltzTraP2, band interpolation and Boltzmann transport, 3 runs (7 atoms): from 6 s (4 bands, 232 irreducible k-points) to 22 s (5 bands, 1,852 irreducible k-points) on 4 vCPUs (AMD EPYC), summing to 36 s.", "BoltzTraP2, band interpolation and Boltzmann transport (7 atoms, 5 bands, 4,962 irreducible k-points): 53 s on 32 vCPUs (Intel Xeon).", "Together these used 78 vCPU-minutes."]}}